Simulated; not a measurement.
{"formula": "Sc2Mn3Ge", "space_group": "Ama2", "property": "Bader charges", "method": {"name": "r²SCAN, with Bader's analysis of the density", "program": "our DFT code", "known_error": "In our tests on over 100 crystals, our DFT code's and VASP's mean charges of an element differed by 0.01 e in the median, and by about 0.3 e at most, in perchlorates, where our DFT code's match a calculation with all the electrons."}, "notes": ["Sites are numbered by element in the order of the structure's list, and are given only where an element's atoms differ by 0.05 e or more.", "A Bader charge is not an oxidation state: in a salt it's usually smaller, and in an alloy it also counts how the atoms share the space.", "Our own script averages the atoms' charges, and gives any maximum of the density on a bond between two like atoms of a non-metal or metalloid to those atoms.", "Electrons between the atoms, as in an electride, count as an atom's unless the density has a maximum there.", "The remaining notes are on the crystal's structure and ground state.", "r²SCAN can give a metal moments that are too large, or that the real one lacks, and can choose the wrong order.", "r²SCAN's large moments on Mn made several metals' volumes over 5% too large in our tests."], "caution": "The crystal's structure or ground state is in some doubt; see the notes after the results.", "values": {"mean_charges_e": {"Sc": 1.42, "Mn": -0.48, "Ge": -1.4}, "charges_of_unlike_sites_e": {"Mn1": -0.46, "Mn2": -0.53, "Mn3": -0.46}, "mean_basin_volumes_Å3": {"Sc": 12.1, "Mn": 17.9, "Ge": 22.7}}, "structure": {"cell": {"a": 8.376, "b": 9.153, "c": 5.252}, "sites": [["Sc", "8c", 0.0644, 0.1701, 0], ["Mn", "4b", 0.25, 0.1715, 0.4925], ["Mn", "4b", 0.25, 0.413, 0.7153], ["Mn", "4b", 0.25, 0.4171, 0.2308], ["Ge", "4a", 0, 0, 0.4631]], "relaxed_in": "r²SCAN", "starting_structure": "a calculated one from the Alexandria database"}, "ground_state": {"method": "r²SCAN", "program": "our DFT code", "energy_above_hull_meV_per_atom": 66, "magnetic_order": "antiferromagnetic"}, "notes_on_the_results": {"notes": ["The remaining notes are on the crystal's structure and ground state.", "The crystal's relaxation began in space group P6_3/mmc with 12 atoms in the primitive cell, and didn't keep that symmetry.", "A non-collinear magnetic order, of which none was calculated, is likely to be lower.", "Against the structure on which the magnetic orders were first compared, the lowest one's relaxation strains the crystal by up to 2.5% and shifts atoms by up to 0.11 Å."]}, "run_times": {"this_property": ["Our DFT code, r²SCAN single point with Bader charges (24 atoms, 300 k-points, spin-polarised): 1.9 min on 16 vCPUs (Intel Xeon)."]}}